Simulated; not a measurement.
{"formula": "Cs3Yb(SO4)3", "space_group": "Cc", "property": "electric field gradients and quadrupole couplings", "method": {"name": "r²SCAN", "program": "dft", "known_error": "In our tests on 74 crystals, none a known magnet or with a U, 83 quadrupole couplings lay typically 10% from the measured ones, but small ones can be far off, and in four salts with nearly degenerate d orbitals Fe's Mössbauer splittings were mostly 1.6 to 3 times too large."}, "notes": ["The gradients are for atoms at rest. Vzz is the tensor's principal value of largest size. A coupling is the size of eQVzz/h, for the isotope's tabulated quadrupole moment Q (Stone, IAEA, INDC(NDS)-0833, 2021). A site's number counts its element's sites in the structure's order.", "Spin–orbit coupling is left out, which can move the gradients at and beside Yb. In our tests it moved some heavy elements' by next to nothing, and Bi's in Bi₂Se₃ by over half.", "The gradients are those of the magnetic state, whose order, uneven filling of the orbitals or slight distortion can give a site a gradient or an asymmetry that the structure's symmetry forbids. Where it makes a site's atoms differ, the largest is given. An NQR line leaves out the hyperfine field of that order, which would split it.", "The remaining notes are on the crystal's structure and ground state.", "r²SCAN binds trivalent Yb too weakly, by about 0.6 eV for each Yb atom beyond its usual error, and divalent YbCl₂ by 0.4, in our tests against measurement. It also puts Yb's filled 4f levels too high, which narrows the gap of a compound of divalent Yb or closes it.", "Beside the open 4f shell of trivalent Ce, Eu or Yb, the gap in r²SCAN usually opens at the 4f levels, and was 4 to 8 times too narrow in our tests on five oxides.", "With spin–orbit coupling a gap in r²SCAN is usually too narrow, so it needn't be nearer the real one than the gap without.", "r²SCAN can choose the wrong magnetic order, or give one to a crystal that really has none."], "caution": "Some of these results are doubtful; see the notes after them.", "values": {"sites": {"Cs1": {"Vzz_1e21_V_per_m2": 4.98, "asymmetry": 0.84, "isotope": "133Cs", "quadrupole_coupling_size_MHz": 0.413, "highest_NQR_line_MHz": 0.082}, "Cs2": {"Vzz_1e21_V_per_m2": 4.27, "asymmetry": 0.77, "isotope": "133Cs", "quadrupole_coupling_size_MHz": 0.355, "highest_NQR_line_MHz": 0.071}, "Cs3": {"Vzz_1e21_V_per_m2": 5.69, "asymmetry": 0.49, "isotope": "133Cs", "quadrupole_coupling_size_MHz": 0.472, "highest_NQR_line_MHz": 0.099}, "Yb": {"Vzz_1e21_V_per_m2": null}, "S1": {"Vzz_1e21_V_per_m2": -2.82, "asymmetry": 0.99, "isotope": "33S", "quadrupole_coupling_size_MHz": 4.73, "highest_NQR_line_MHz": 2.72}, "S2": {"Vzz_1e21_V_per_m2": -2.74, "asymmetry": 0.98, "isotope": "33S", "quadrupole_coupling_size_MHz": 4.6, "highest_NQR_line_MHz": 2.64}, "S3": {"Vzz_1e21_V_per_m2": -2.84, "asymmetry": 0.98, "isotope": "33S", "quadrupole_coupling_size_MHz": 4.76, "highest_NQR_line_MHz": 2.74}, "O1": {"Vzz_1e21_V_per_m2": 12.9, "asymmetry": 0.07, "Vzz_axis": "towards a neighbouring S", "isotope": "17O", "quadrupole_coupling_size_MHz": 7.99, "highest_NQR_line_MHz": 2.4}, "O2": {"Vzz_1e21_V_per_m2": 13.8, "asymmetry": 0.08, "Vzz_axis": "towards a neighbouring S", "isotope": "17O", "quadrupole_coupling_size_MHz": 8.55, "highest_NQR_line_MHz": 2.56}, "O3": {"Vzz_1e21_V_per_m2": 13.8, "asymmetry": 0.1, "Vzz_axis": "towards a neighbouring S", "isotope": "17O", "quadrupole_coupling_size_MHz": 8.53, "highest_NQR_line_MHz": 2.55}, "O4": {"Vzz_1e21_V_per_m2": 12.9, "asymmetry": 0.06, "Vzz_axis": "towards a neighbouring S", "isotope": "17O", "quadrupole_coupling_size_MHz": 7.96, "highest_NQR_line_MHz": 2.39}, "O5": {"Vzz_1e21_V_per_m2": 13.7, "asymmetry": 0.08, "Vzz_axis": "towards a neighbouring S", "isotope": "17O", "quadrupole_coupling_size_MHz": 8.5, "highest_NQR_line_MHz": 2.55}, "O6": {"Vzz_1e21_V_per_m2": 13.7, "asymmetry": 0.08, "Vzz_axis": "towards a neighbouring S", "isotope": "17O", "quadrupole_coupling_size_MHz": 8.51, "highest_NQR_line_MHz": 2.55}, "O7": {"Vzz_1e21_V_per_m2": 12.9, "asymmetry": 0.06, "Vzz_axis": "towards a neighbouring S", "isotope": "17O", "quadrupole_coupling_size_MHz": 8.01, "highest_NQR_line_MHz": 2.4}, "O8": {"Vzz_1e21_V_per_m2": 12.9, "asymmetry": 0.08, "Vzz_axis": "towards a neighbouring S", "isotope": "17O", "quadrupole_coupling_size_MHz": 8.01, "highest_NQR_line_MHz": 2.4}, "O9": {"Vzz_1e21_V_per_m2": 12.9, "asymmetry": 0.05, "Vzz_axis": "towards a neighbouring S", "isotope": "17O", "quadrupole_coupling_size_MHz": 7.99, "highest_NQR_line_MHz": 2.4}, "O10": {"Vzz_1e21_V_per_m2": 13.8, "asymmetry": 0.06, "Vzz_axis": "towards a neighbouring S", "isotope": "17O", "quadrupole_coupling_size_MHz": 8.52, "highest_NQR_line_MHz": 2.55}, "O11": {"Vzz_1e21_V_per_m2": 12.9, "asymmetry": 0.06, "Vzz_axis": "towards a neighbouring S", "isotope": "17O", "quadrupole_coupling_size_MHz": 7.99, "highest_NQR_line_MHz": 2.4}, "O12": {"Vzz_1e21_V_per_m2": 13.7, "asymmetry": 0.05, "Vzz_axis": "towards a neighbouring S", "isotope": "17O", "quadrupole_coupling_size_MHz": 8.48, "highest_NQR_line_MHz": 2.54}}}, "structure": {"cell": {"a": 11.281, "b": 16.191, "c": 9.538, "beta": 124.26}, "sites": [["Cs", "4a", 0, 0.0674, 0], ["Cs", "4a", 0.0869, 0.2364, 0.3932], ["Cs", "4a", 0.2842, 0.3047, 0.0227], ["Yb", "4a", 0.4546, 0.0006, 0.1895], ["S", "4a", 0.2173, 0.4416, 0.6044], ["S", "4a", 0.2396, 0.1023, 0.7931], ["S", "4a", 0.41, 0.1597, 0.4043], ["O", "4a", 0.083, 0.1088, 0.6927], ["O", "4a", 0.109, 0.4269, 0.4184], ["O", "4a", 0.1352, 0.4559, 0.6828], ["O", "4a", 0.2611, 0.1705, 0.2613], ["O", "4a", 0.2799, 0.0355, 0.718], ["O", "4a", 0.2921, 0.0756, 0.9696], ["O", "4a", 0.3037, 0.4857, 0.1285], ["O", "4a", 0.3049, 0.3672, 0.6784], ["O", "4a", 0.3076, 0.1801, 0.7985], ["O", "4a", 0.4143, 0.1133, 0.5432], ["O", "4a", 0.4844, 0.2386, 0.4705], ["O", "4a", 0.4895, 0.1089, 0.3509]], "relaxed_in": "r²SCAN", "starting_structure": "a calculated one from the Materials Project"}, "ground_state": {"method": "r²SCAN", "program": "dft", "energy_above_hull_meV_per_atom": 0, "magnetic_order": "antiferromagnetic", "kind_of_order_is_decided_in_this_method": false}, "notes_on_the_results": {"notes": ["In 10²¹ V/m², Vzz comes out as +2.69 (asymmetry 0.50) at Yb. That isn't given as a value, since the f shell may be partly filled, and this calculation can't be relied on for which of its orbitals are filled.", "Where the asymmetry is near 1, Vzz's sign and axis say little.", "The remaining notes are on the crystal's structure and ground state.", "The crystal's relaxation began in space group R3c with 38 atoms in the primitive cell, and didn't keep that symmetry.", "The magnetic order is undecided, since the lowest states are too close to rank with confidence.", "The gap depends on the order: in r²SCAN and on the same k-points, another state, with a net moment of 1.0 μB per formula unit, has a gap that is 0.06 eV narrower.", "The ground state's band edges weren't searched for again with spin–orbit coupling, so its gap with that may be too wide."]}, "run_times": {"this_property": ["r²SCAN single point with electric field gradients, with its SCF unconverged (38 atoms, 60 k-points, spin-polarised): 14 min on 16 vCPUs (AMD EPYC).", "r²SCAN single point with electric field gradients (38 atoms, 60 k-points, spin-polarised): 9.9 min on 32 vCPUs (AMD EPYC).", "r²SCAN single point, with its SCF unconverged (38 atoms, 60 k-points, spin-polarised): 13 min on 16 vCPUs (AMD EPYC).", "r²SCAN single point (38 atoms, 60 k-points, spin-polarised): 10 min on 32 vCPUs (AMD EPYC).", "Together these used 18 vCPU-hours."]}}